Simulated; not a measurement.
{"formula": "MnV2O4", "space_group": "I4_1/a", "property": "surface energy and band edges", "of": {"face": "(0 0 1)", "terminations": ["2 O, with 2 V at 0.08 Å beneath it as cut", "Mn, with 2 O at 0.96 Å beneath it as cut"]}, "method": {"name": "r²SCAN+U (U = 1.7 eV on Mn and 1 eV on V) on a slab", "program": "dft"}, "notes": ["Those differ slightly, which adds to the error of any difference between the runs, and can by itself fail a check.", "The cut breaks 10.7 V–O (2.01 Å) and 5.4 Mn–O (2.04 Å) bonds per nm², for the two new faces together.", "The slab's two sides differ, so its energy and stress are their means, and any pair of numbers is in the order of the terminations.", "With a U, the d or f electrons at a face may have several states, and no other was sought.", "The slab is bare and stoichiometric. A learned potential (PET-OMat) chose its cut.", "The remaining notes are on the crystal's structure and ground state.", "In our tests on oxides, the gap in r²SCAN with a U missed measured ones by 0.5 eV on average, and was about as often too wide as too narrow.", "r²SCAN+U can choose the wrong magnetic order, or give one to a crystal that really has none.", "With a U, an order of the d orbitals can distort a crystal far more than it really does."], "caution": "Some of these results are doubtful; see the notes after them.", "structure": {"origin_choice": 2, "cell": {"a": 6.107, "c": 8.327}, "sites": [["Mn", "4a", 0, 0.25, 0.125], ["V", "8d", 0, 0, 0.5], ["O", "16f", 0.0083, 0.0287, 0.7401]], "relaxed_in": "r²SCAN+U (U = 1.7 eV on Mn and 1 eV on V)", "starting_structure": "a measured one from the Crystallography Open Database", "slab": {"atoms": 70, "thickness_A": 20.8, "surface_cell": {"a": 6.11, "b": 6.11, "gamma": 90.0}}}, "values": {"mean_surface_energy_J_per_m2": null, "ionisation_energy_eV": null, "electron_affinity_eV": null}, "ground_state": {"method": "r²SCAN+U", "program": "dft", "energy_above_hull_meV_per_atom": 0, "magnetic_order": "ferrimagnetic"}, "notes_on_the_results": {"notes": ["As cut, the slab has an electric field inside, from a polar cut or from charge that passes between its sides, and it wasn't relaxed. Another termination of this face needn't have one. Such a field tilts a slab's levels, and makes its energy depend on its thickness. So its figures are unreliable, and none is given as a value.", "The remaining notes are on the crystal's structure and ground state.", "The crystal's relaxation began in space group Fd-3m with 14 atoms in the primitive cell, and didn't keep that symmetry."], "on_the_method": {"known_error": "None applies, since it gives no value."}}, "run_times": {"this_property": ["The learned potential PET-OMat, first guess at the structure, which DFT may not use (14 atoms): 8 s on 4 vCPUs (AMD EPYC).", "The learned potential PET-OMat, screening and relaxations of candidate slabs, 3 runs (at most 96 atoms): from 2.5 min (1 face) to 4.7 min (13 faces) on 16 vCPUs (AMD EPYC), summing to 10 min.", "r²SCAN+U single point, 27 runs (spin-polarised): from 16 s (28 atoms, 54 k-points) to 32 min (140 atoms, 9 k-points, cell with vacuum) on 16 vCPUs, summing to 2.0 h.", "r²SCAN+U single point, 4 runs (spin-polarised): from 21 s (14 atoms, 80 k-points) to 62 s (28 atoms, 40 k-points) on 4 vCPUs (AMD EPYC), summing to 2.4 min.", "r²SCAN+U single point, 7 runs (spin-polarised, cell with vacuum): from 6.2 min (70 atoms, 100 k-points) to 2.1 h (140 atoms, 49 k-points) on 32 vCPUs, summing to 4.2 h.", "r²SCAN+U relaxation in a fixed cell, 15 runs (spin-polarised): from 27 s (14 atoms, 80 k-points, 6 steps) to 20 min (84 atoms, 4 k-points, cell with vacuum, 26 steps) on 16 vCPUs (AMD EPYC), summing to 99 min.", "r²SCAN+U relaxation in a fixed cell, 2 runs (spin-polarised, cell with vacuum): 14 min (140 atoms, 12 k-points, 8 steps) and 17 min (70 atoms, 49 k-points, 14 steps) on 32 vCPUs (AMD EPYC).", "r²SCAN+U single point with band energies, 3 runs (140 atoms, spin-polarised, cell with vacuum): from 11 min (9 k-points, bands at 20 k-points) to 12 min (8 k-points, bands at 22 k-points) on 16 vCPUs (AMD EPYC), summing to 35 min.", "r²SCAN+U single point with band energies (14 atoms, 4×4×4 k-mesh, bands at 1 k-point, spin-polarised): 11 s on 4 vCPUs (AMD EPYC).", "r²SCAN+U single point with band energies (140 atoms, 15 k-points, bands at 17 k-points, spin-polarised, cell with vacuum): 8.6 min on 32 vCPUs (AMD EPYC).", "HSE06 single point with band energies (14 atoms, 4×4×4 k-mesh, bands at 2 k-points, spin-polarised): 50 s on 16 vCPUs (Intel Xeon).", "HSE06 single point, with its SCF unconverged, 4 runs (84 atoms, spin-polarised, cell with vacuum): from 14 min to 27 min (both of those: 6 k-points) on 32 vCPUs (AMD EPYC), summing to 72 min.", "HSE06 single point, with its SCF unconverged (42 atoms, 16 k-points, spin-polarised, cell with vacuum): 9.6 min on 16 vCPUs (AMD EPYC).", "HSE06 single point, unfinished, 3 runs (84 atoms, spin-polarised, cell with vacuum): from 5.0 h (4 k-points) to 5.0 h (6 k-points) on 32 vCPUs, summing to 15 h.", "r²SCAN+U relaxation in a fixed cell (14 atoms, 1,400 k-points, spin-polarised, 7 steps): 48 min on 16 vCPUs (AMD EPYC).", "HSE06 single point (42 atoms, 16 k-points, spin-polarised, cell with vacuum): 4.6 h on 16 vCPUs (AMD EPYC).", "HSE06 single point (84 atoms, 4 k-points, spin-polarised, cell with vacuum): 4.3 h on 32 vCPUs (AMD EPYC).", "Together these used 973 vCPU-hours.", "These runs were for 7 cuts of its faces together."]}}